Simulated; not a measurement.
{"formula": "K2NaLiS2", "space_group": "Ibam", "property": "orbital make-up of the electronic states", "method": {"name": "r²SCAN, with Löwdin's projections of the states", "program": "our DFT code", "known_error": "In our tests on 61 crystals, our DFT code and VASP agreed within 0.05 eV on a centre and 1 point on a share nine times in ten, but another choice of orbitals often changes a share by 10 to 60% of itself, and typically moves a centre by 0.1 eV, or by 0.3 for an early metal's d and 0.7 for a metal's p."}, "notes": ["Our DFT code projects the states on free atoms' orbitals, made orthogonal by Löwdin's method, and our own script averages over energy, so counts and shares are approximate.", "A shell's centre is the mean energy of the middle 80% of its filled states, over all its element's atoms, and its marks are the means around their 10% and 90% points. Its count includes its share of the bonds, so a formally empty shell has one too.", "Energies are from the valence-band top, and states are counted down to −17 eV. A shell may have gaps between its marks, so its centre is a mean and needn't be a level. Weight in a distant band can pull a mark far out, and the centre too.", "The shares of the highest filled and the lowest empty state are means over any states that are degenerate with them. Those within 0.3 eV can differ, since a flatter band nearby can outweigh that state.", "The remaining notes are on the crystal's structure and ground state.", "The gap in r²SCAN is typically 20 to 30% too narrow, by our tests."], "caution": "Some of these results are doubtful; see the notes after them.", "values": {"filled_shells": {"K 3p": {"electrons_per_atom": 6.0, "centre_eV": -13.3, "lower_mark_eV": -13.4, "upper_mark_eV": -13.2}, "S 3p": {"electrons_per_atom": 5.4, "centre_eV": -0.76, "lower_mark_eV": -1.5, "upper_mark_eV": -0.2}}, "shares_within_0.3_eV_of_the_valence_band_top_percent": {"S 3p": 97, "the rest": 3}, "shares_within_0.3_eV_of_the_conduction_band_bottom_percent": {"S 3p": 5, "the rest": 95}, "shares_of_the_highest_filled_state_percent": {"S 3p": 98, "the rest": 2}, "shares_of_the_lowest_empty_state_percent": {"S 3p": 1, "the rest": 99}}, "structure": {"cell": {"a": 6.369, "b": 14.194, "c": 6.288}, "sites": [["K", "8j", 0.2451, 0.3268, 0], ["Na", "4a", 0, 0, 0.25], ["Li", "4b", 0.5, 0, 0.25], ["S", "8j", 0.2284, 0.6008, 0]], "relaxed_in": "r²SCAN", "starting_structure": "a calculated one from the Alexandria database"}, "ground_state": {"method": "r²SCAN", "program": "our DFT code", "energy_above_hull_meV_per_atom": 16, "magnetic_order": "none"}, "notes_on_the_results": {"notes": ["The highest energy at which K 3p holds most of the states is −13.18 eV, and the next band begins 2.40 eV above that.", "The rest of the states lies in shells that aren't named, such as most elements' outer s, or in no orbital, as between the atoms. At the conduction-band bottom it is so large that the named shells are a poor description. Most metals' empty p shells aren't projected on, so their neighbours' counts and shares take in part of that weight."]}, "run_times": {"this_property": ["Our DFT code, r²SCAN single point with density of states (12 atoms, 5×5×5 k-mesh, 10×10×10 k-mesh for the density of states): 22 s on 16 vCPUs (Intel Xeon)."]}}